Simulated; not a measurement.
{"formula": "NaBeAs", "space_group": "P6_3/mmc", "property": "Bader charges", "method": {"name": "r²SCAN, with Bader's analysis of the density", "program": "our DFT code", "known_error": "In our tests on over 100 crystals, our DFT code's and VASP's mean charges of an element differed by 0.01 e in the median, and by about 0.3 e at most, in perchlorates, where our DFT code's match a calculation with all the electrons."}, "notes": ["A Bader charge is not an oxidation state: in a salt it's usually smaller, and in an alloy it also counts how the atoms share the space.", "Our own script averages the atoms' charges, and gives any maximum of the density on a bond between two like atoms of a non-metal or metalloid to those atoms.", "The remaining notes are on the crystal's structure and ground state.", "The gap in r²SCAN is typically 20 to 30% too narrow, by our tests."], "values": {"mean_charges_e": {"Na": 0.84, "Be": 1.54, "As": -2.37}, "mean_basin_volumes_Å3": {"Na": 9.6, "Be": 3.3, "As": 43.2}}, "structure": {"cell": {"a": 3.814, "c": 8.888}, "sites": [["Na", "2a", 0, 0, 0], ["Be", "2c", "1/3", "2/3", 0.25], ["As", "2d", "1/3", "2/3", 0.75]], "relaxed_in": "r²SCAN", "starting_structure": "a measured one from the Crystallography Open Database"}, "ground_state": {"method": "r²SCAN", "program": "our DFT code", "energy_above_hull_meV_per_atom": 0, "magnetic_order": "none"}, "notes_on_the_results": {"notes": ["The remaining notes are on the crystal's structure and ground state.", "An estimate puts this formula's other structure higher. It rests on a stored DFT result in VASP's r²SCAN, shifted by a fit to the scale of our DFT code's r²SCAN. Only the shift depends on a structure that a learned potential relaxed."]}, "run_times": {"this_property": ["Our DFT code, r²SCAN single point with Bader charges (6 atoms, 500 k-points): 6 s on 4 vCPUs (AMD EPYC)."]}}